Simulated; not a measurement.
{"formula": "NaFe2Cl8", "space_group": "C2/m", "property": "refractive index and optical absorption", "method": {"name": "r²SCAN+U+rVV10 by independent particles, moved to HSE06's gap, without excitons, local fields, phonons or spin–orbit coupling", "program": "dft", "known_error": "We have no test on magnets, and in our tests on 54 other crystals with direct gaps over 1.2 eV, it missed the refractive index measured below the gap by 3% on average."}, "notes": ["The onsets share the error of HSE06's gap. In our tests on 44 magnetic insulators of 3d metals, HSE06 missed the measured gap, mostly an edge of absorption, by 0.7 eV on average, and was usually too wide.", "The remaining notes are on the crystal's structure and ground state.", "In our tests on five chlorides and bromides, the gap in r²SCAN with a U was up to 1.5 eV too narrow.", "r²SCAN+U+rVV10 can choose the wrong magnetic order, or give one to a crystal that really has none."], "caution": "Some of these results are doubtful; see the notes after them.", "values": {"refractive_index_at_long_wavelengths": 1.93, "electronic_permittivity": 3.72, "refractive_index_at_589_nm": 1.8, "refractive_index_at_589_nm_by_polarisation": {"at 22° from a": 1.57, "along b": 1.78, "at 11° from c": 2.1}, "birefringence_at_long_wavelengths": 0.464, "birefringence_at_589_nm": 0.535, "abbe_number": null, "onset_of_direct_absorption_at_1_per_μm_eV": 1.84, "onset_above_band_gap_eV": 0.17, "onset_of_direct_absorption_at_10_per_μm_eV": 1.9, "direct_absorption_at_589_nm_per_μm": 7.9, "efficiency_of_an_ideal_solar_cell_0.5_μm_thick_by_direct_absorption_percent": 24.2}, "structure": {"cell": {"a": 10.475, "b": 9.914, "c": 6.125, "beta": 100.83}, "sites": [["Na", "2a", 0, 0, 0], ["Fe", "4i", 0.227, 0, 0.659], ["Cl", "4i", 0.2305, 0, 0.3042], ["Cl", "4i", 0.4414, 0, 0.7938], ["Cl", "8j", 0.1283, 0.177, 0.762]], "relaxed_in": "r²SCAN+U+rVV10 (U = 2.5 eV on Fe)", "starting_structure": "a calculated one from the Alexandria database"}, "ground_state": {"method": "r²SCAN+U+rVV10", "program": "dft", "energy_above_hull_meV_per_atom": 111, "magnetic_order": "antiferromagnetic"}, "notes_on_the_results": {"notes": ["Every transition is moved up by 0.86 eV, which makes the least direct gap 1.68 eV, as in HSE06. That is also its band gap, to within 0.02 eV.", "The transition across r²SCAN+U+rVV10's least direct gap is forbidden or nearly so: its Kane energy 2|p|²/m is under 0.01 eV. No transition at that point up to 3.0 eV higher has a mean Kane energy of 1 eV.", "Some polarisation reaches 1 per μm at 1.82 eV, and at 1.96 eV all of them do, a spread of 0.14 eV. The first polarisation lies at 46° from a and the last at 39° from c, 87° apart.", "Up to 9 eV, the mean ε₂, smoothed by 0.1 eV, has 7 peaks, of which the lowest in energy and the most prominent are 2.8 at 2.0 eV, 2.0 at 2.8 eV, 3.5 at 3.9 eV and 1.4 at 6.7 eV.", "Light of 589 nm lies above the direct gap, so the index there is the real part of a complex one, which we haven't tested and which can change fast with the wavelength. The mean index doesn't rise from 656 nm to 486, where it is 2.88 and 2.03, so it has no Abbe number.", "Sunlight (AM1.5G) offers 23.4 mA/cm² above the band gap of 1.67 eV, of which a film 500 nm thick on a mirror, with no reflection at its front, absorbs 19.3. With only the radiative loss of a perfect absorber with that gap, a film's efficiency would be 24.2%. That is as uncertain as the absorption near the edge.", "The shift exceeds the gap that it corrects, so the strength of the absorption near the edge is uncertain. Where that absorption is strong, the index is uncertain too, even at long wavelengths. In a magnet one shift for all transitions is crude, and those within an ion's own shell, which colour many such crystals, are missing. Local fields would lower the index and the absorption most for light polarised perpendicular to its chains.", "The remaining notes are on the crystal's structure and ground state.", "The crystal's relaxation moved far from the starting structure."]}, "run_times": {"this_property": ["HSE06 single point with band energies (22 atoms, 16 k-points, bands at 6 k-points, spin-polarised): 55 s on 32 vCPUs (AMD EPYC).", "r²SCAN+U+rVV10 single point with independent-particle optics (22 atoms, 72 k-points, 36-point k-mesh for the optics, 228 bands, k·p interpolation between the k-points, spin-polarised): 2.3 min on 16 vCPUs (Intel Xeon).", "r²SCAN+U+rVV10 single point with independent-particle optics (22 atoms, 72 k-points, 1 k-point for the optics, 55 empty bands, spin-polarised): 42 s on 16 vCPUs (AMD EPYC).", "Together these used 77 vCPU-minutes."]}}